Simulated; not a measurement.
{"defect": "a dangling bond on Si, backed by three Si (a centre of the Pb family)", "passivant": "SH", "place": "0.9 Å into the Si from interface 1, Si(001) under Si₄O₅N₂", "stack": "Si₄O₅N₂ on Si(001)", "series": ["one dangling bond's passivants (at H119, a dangling bond on Si, backed by three Si (a centre of the Pb family)) in a stack of Si₄O₅N₂ on Si(001), by the passivant", "SH on the dangling bonds in a stack of Si₄O₅N₂ on Si(001)"], "model": "The clean cell has 236 atoms and is 11.5 × 11.5 Å in the plane. It repeats 18 Å of Si and 11 Å of amorphous Si₄O₅N₂, with no vacuum. In the plane the Si has r²SCAN's lattice constant (a = 5.444 Å). The film is one small, fully bonded network of about 2.4 g/cm³, which stands in for the glass. The channel's atoms with one, two and three bonds to O or N number 4, 4 and 1 at interface 1, and 4, 5 and 3 at interface 2. The cell is one of 48 networks that were annealed by switching bonds under a model of springs, with six H atoms on chosen sorts of site. The learned potential PET-MAD relaxed the lowest, and r²SCAN chose among eight for a low energy, a clean gap, a small field in the channel and a usual density. The cell was aged until 47 anneals and pushes with PET-MAD proposed nothing that r²SCAN put 0.01 eV lower. r²SCAN then relaxed its atoms and its period. A real interface has many local structures, and this is only one.", "method": "Plane-wave PAW DFT in our DFT code, with waves that fade out about a cutoff of 510 eV and end at 561, the one k-point (¼, ¼, ¼) and 0.01 eV of Gaussian smearing. The meta-GGA r²SCAN and the screened hybrid HSE06 each relaxed all the atoms, at a fixed lattice. The learned potential PET-MAD, which knows no charge, relaxed 10 starts of the bare defect and 50 with the passivant, and proposed their forms. Rough neutral single points, and then the relaxed states' orbitals, suggested which charges could be stable with the Fermi level between about -1.6 and 2.7 eV on HSE06's scale below. No charge past ±4 was tried, nor past ±2 in a cell that differs from the clean one only by an O atom or an added H. r²SCAN relaxed the likeliest forms, and any that were built by rule, with the charge +1, 0 or −1 when bare and +2, +1 or 0 with the passivant. In each charge that the passivated one held, it also relaxed any new form among the lowest two that another learned potential found from those forms and 32 or more distortions. For the passivated defect that search had two rounds, whose starts and forms are counted together, repeats included. The second had more and other distortions, and handed up to twice as many forms to r²SCAN. HSE06 relaxed the lowest of them, and further starts. Each charge's lowest state was then solved again with a free spin and a search for lower electronic states. A charge counts only if it stays at the defect, and its periodic images are removed by this study's own solution of Komsa and Pasquarello's model for layered dielectrics. The single points are only of the charges that HSE06 holds. So small a cell can't show a shallow level. A layer's band edges are calculated apart, in the same functional on a k-mesh, and lined up by the potential at its inner atoms. They are the bulk material's, and lack a thin layer's confinement, though a monolayer's are those of the lone sheet. A crystal's have r²SCAN's shift from spin–orbit coupling, which nothing else has, and a glass's lie in the tails of its bands. No energy has vibrations or temperature.", "known_errors": "Against 10 measured activation energies of H₂'s reaction with dangling bonds and of the H's loss, with zero-point terms, HSE06 was 0.35 eV off on average (16% of their size). That missed our marks, but beat predicting no change between like cases. The others' mean misses were: HISS 0.36 eV (17%), r²SCAN 0.39 eV (18%). At the Si and Ge of a channel, its barriers counted from H₂ in the gas were on average 0.33 eV too low (21%), and its energies to free an H atom 0.48 eV too high (18%). Some of the measured barriers count from H₂ dissolved in the oxide, which could move that first error by 0.1 eV (6%) either way. Those are all in Si, SiGe, SiC or SiO₂, and no other material's, passivant's or step's energy was checked. r²SCAN's anharmonic X–H stretches were on average 2.6% from 12 measured ones, some of them on free surfaces. That failed our check, as it did no better between like cases than predicting no change. Against 10 measured levels of dangling bonds at Si and SiC under SiO₂, HSE06 was 0.58 eV off on average (28% of the gap). That failed our check, as it did no better between like cases than predicting no change. On Si its +1/0 levels were on average 0.31 eV too low (28%), and its 0/−1 levels 0.13 eV too high (12%). On SiC those of a C adatom over a second-layer C, which may not be the measured centre, were 2.01 eV too high (62%). Against 46 measured levels of main-group defects in bulk crystals, placed in the middle of such stacks' channels, HSE06 gave a value for 43, and was 0.13 eV off on average (7% of the gap). That missed our marks, but beat predicting no change between like cases. Against 24 measured levels of transition metals placed likewise, HSE06 was 0.18 eV off on average (13% of the gap). That passed our check. Against 9 measured levels in insulators, which are less surely assigned, HSE06 gave a value for 7, and was 0.54 eV off on average (8% of the insulator's calculated gap), mostly too low. That missed our marks, but beat predicting no change between like cases. Against 36 measured valence offsets at insulators, HSE06 was 0.73 eV off on average (36% of their size), mostly too low. That missed our marks, but beat predicting no change between like cases. HSE06's isotropic hyperfine couplings were a median of 22% from 9 measured ones. That missed our marks, but beat predicting no change between like cases. A 4×4 k-mesh moved r²SCAN's formation energies of seven defects by up to 0.03 eV (about 1%) in a stack on Si that is 12 Å wide, and a Si vacancy's by 0.18 eV (about 5%) in one of 11 Å. The search for forms had one round unless the method says two, and it can miss a lower one, above all in a glass. After one round, a harder search put some charge over 0.1 eV lower in r²SCAN in 18 of 70 random defects, by 0.55 eV on average (19% of those formation energies) and up to 1.3. After two, a third round did so in 8 of 50 others, by 0.47 eV on average (23% of those formation energies) and up to 1.0. A state with fewer than two unpaired electrons had our DFT code's light search for lower electronic states, and its standard one lowered none of 180 such states. In 139 defects, VASP's r²SCAN levels on the same structures differed by 0.02 eV on average (0.8% of the first layer's HSE06 gap). In 73 cases drawn at random, a wider search from another seed found a passivated form over 0.1 eV lower in r²SCAN for 21, by up to 3.44 eV (74% of its binding energy). In 69 cases, VASP's r²SCAN binding energy on the same structures differed by 0.03 eV on average (0.5%).", "notes": ["The stack was built round an H atom at this site, so a larger passivant may have less room than one that was there as the insulator grew.", "In each charge the search preferred forms in which the passivant stays as a cap on that atom. One with other bonds can be lower.", "In HSE06 the passivant isn't only a cap, as it also bonds to other atoms: in charge +1, Si97. Such a charge's energies aren't those of one bond.", "At a level outside the gap of Si, one of the two charges would in time give its carrier to those bands. It stays at the defect here, since this thin cell's gap is wider or its own atoms hold it."], "conventions": "Edges, levels and orbitals count from each functional's own valence edge of Si, where that layer comes nearest to the bare defect. A built-in field makes that edge vary with depth, which moves any energy that changes the charge. A binding energy is what it takes to remove the passivant, and a reaction energy is negative where passivation gives energy off. A solid element has its r²SCAN structure, a dense k-mesh, and no spin unless it's Cr, Mn, Fe, Co or Ni. An energy at an edge or at mid-gap has the Fermi level there in Si, and each defect in its lowest held charge. Atoms keep their numbers in the clean stack, added ones follow those, and z runs across the layers. Each near atom is at its periodic image nearest the defect, so a bond may cross the cell's edge. An IAO charge is an atom's charge in our DFT code's intrinsic atomic orbitals.", "band_edges_eV": {"HSE06": {"Si": {"valence": 0.0, "conduction": 1.13}, "amorphous Si₄O₅N₂": {"valence": -2.5, "conduction": 3.51}}, "HISS": {"Si": {"valence": 0.0, "conduction": 1.41}, "amorphous Si₄O₅N₂": {"valence": -2.82, "conduction": 4.04}}, "TASK": {"Si": {"valence": 0.0, "conduction": 1.0}, "amorphous Si₄O₅N₂": {"valence": -2.38, "conduction": 4.25}}, "r²SCAN": {"Si": {"valence": 0.0, "conduction": 0.76}, "amorphous Si₄O₅N₂": {"valence": -2.1, "conduction": 2.94}}, "G₀W₀ from HSE06, in the bulk crystal, on HSE06's scale, with no like correction to the defect's levels": {"known_error": "G₀W₀'s edges aren't shown to be better than the hybrids'. It has no vertex terms or vibrations, its gap of Si is 1.41 eV, or 26% over the 1.12 measured at room temperature, and a start from r²SCAN made seven crystals' gaps 6 to 15% narrower.", "Si": {"valence": -0.55, "conduction": 0.86}}}, "binding_energy_eV": {"against a free SH radical": {"with both in charge +1": {"HSE06": -0.25, "HISS": -0.43}, "with both in charge 0": {"HSE06": 1.2, "HISS": 1.11, "r²SCAN": 1.22}, "at the valence edge": {"HSE06": 1.2, "HISS": 1.11, "r²SCAN": 1.22}, "at mid-gap": {"HSE06": 1.2, "HISS": 1.11, "r²SCAN": 1.22}, "at the conduction edge": {"HSE06": 1.16, "HISS": 1.11, "r²SCAN": 1.22}}}, "reaction_energy_at_mid-gap_eV": {"exchanging atoms with orthorhombic S₈ and H₂ molecules": {"HSE06": 0.14, "HISS": 0.12, "r²SCAN": 0.22}, "from H₂S, giving off 1/2 H₂": {"HSE06": 0.57, "HISS": 0.62, "r²SCAN": 0.5}}, "effect on the gap of Si": {"bare, it has a deep level in the gap; with the passivant, it is neutral across the gap": ["HSE06", "TASK"], "bare, it is neutral across the gap; with the passivant, it is neutral across the gap": ["HISS", "r²SCAN"]}, "lowest_held_charges_as_the_Fermi_level_rises_through_that_gap": {"bare": {"HSE06": ["0", "−1"], "HISS": ["0"], "TASK": ["0", "−1"], "r²SCAN": ["0"]}, "passivated": {"HSE06": ["0"], "HISS": ["0"], "TASK": ["0"], "r²SCAN": ["0"]}}, "charge_transition_levels_eV": {"bare": {"+1/0": {"HSE06": -0.16, "HISS": -0.07, "TASK": -0.35}, "0/−1": {"HSE06": 1.08, "HISS": 1.42, "TASK": 0.94, "r²SCAN": 0.83}}, "passivated": {"+1/0": {"HSE06": -1.61, "HISS": -1.61, "TASK": -1.83, "r²SCAN": -1.68}}}, "agreement_of_the_functionals": {"spread_of_the_binding_energy_at_mid-gap": "0.11 eV, or 9% of HSE06's binding energy", "all_give_the_reaction_with_the_elements_one_sign": true}, "bare_at_mid-gap_in_HSE06": [{"charge": "0", "net_spin_moment_mu_B": 1, "atoms": [{"atom": "Si112", "bonds_angstrom": {"Si103": 2.292, "Si104": 2.311, "Si118": 2.33}, "bond_angles_degrees": [116.6, 119.2, 124.2], "iao_charge": -0.13, "iao_charge_in_the_clean_stack": -0.01}], "largest_move_of_a_host_atom_angstrom": {"within 5 Å": 0.31, "beyond": 0.02}, "hirshfeld_spins": {"Si112": 0.58}, "hyperfine_couplings_MHz": [{"atom": "Si112", "isotope": "Si-29", "isotropic": -100.7, "principal_values": [-250.7, -26.3, -25.3]}, {"atom": "Si94", "isotope": "Si-29", "isotropic": -36.2, "principal_values": [-42.1, -33.6, -32.9]}, {"atom": "Si118", "isotope": "Si-29", "isotropic": 35.6, "principal_values": [32.3, 34.5, 40.0]}, {"atom": "Si93", "isotope": "Si-29", "isotropic": -33.9, "principal_values": [-39.4, -31.3, -30.8]}], "localised_orbitals": [{"eV": -0.19, "spin": "up", "filling": 1.0, "share_on_the_near_atoms": 0.6, "largest_shares": {"Si112": 0.35}}, {"eV": 1.33, "spin": "down", "filling": 0.0, "share_on_the_near_atoms": 0.54, "largest_shares": {"Si112": 0.3}}], "included_correction_for_periodic_images_eV": 0.0}], "passivated_in_HSE06": [{"charge": "+1", "net_spin_moment_mu_B": 1, "atoms": [{"atom": "S237", "bonds_angstrom": {"H238": 1.367, "Si112": 2.224, "Si97": 2.346}, "bond_angles_degrees": [85.8, 96.7, 128.6], "iao_charge": -0.02}, {"atom": "H238", "bonds_angstrom": {"S237": 1.367}, "iao_charge": 0.1}, {"atom": "Si112", "bonds_angstrom": {"S237": 2.224, "Si104": 2.337, "Si103": 2.34, "Si118": 2.384}, "bond_angles_degrees": [80.3, 96.0, 103.5, 109.2, 122.9, 126.6], "iao_charge": 0.08, "iao_charge_in_the_clean_stack": -0.01}, {"atom": "Si97", "bonds_angstrom": {"S237": 2.346, "Si85": 2.349, "Si105": 2.368, "Si87": 2.397}, "bond_angles_degrees": [76.8, 105.3, 109.3, 114.6, 117.6, 130.6], "iao_charge": 0.17, "iao_charge_in_the_clean_stack": 0.01}, {"atom": "Si104", "bonds_angstrom": {"Si94": 2.261, "Si112": 2.337, "Si113": 2.47, "Si102": 2.483}, "bond_angles_degrees": [65.5, 108.4, 110.9, 115.6, 121.9, 129.0], "iao_charge": -0.09, "iao_charge_in_the_clean_stack": -0.08}], "new_bonds_angstrom": {"Si97–S237": 2.35, "Si102–Si104": 2.48, "Si112–S237": 2.22, "S237–H238": 1.37}, "broken_bonds_angstrom": {"Si97–Si104": 4.07}, "largest_move_of_a_host_atom_angstrom": {"within 5 Å": 1.41, "beyond": 0.25}, "hirshfeld_spins": {"Si104": 0.16, "Si94": 0.16, "Si95": 0.1, "Si102": 0.07}, "hyperfine_couplings_MHz": [{"atom": "Si104", "isotope": "Si-29", "isotropic": -248.8, "principal_values": [-287.1, -232.5, -227.0]}, {"atom": "Si95", "isotope": "Si-29", "isotropic": -196.9, "principal_values": [-224.2, -184.2, -182.2]}, {"atom": "Si94", "isotope": "Si-29", "isotropic": -115.5, "principal_values": [-163.1, -92.3, -91.0]}, {"atom": "Si113", "isotope": "Si-29", "isotropic": -91.9, "principal_values": [-105.6, -85.5, -84.7]}], "localised_orbitals": [{"eV": 0.13, "spin": "up", "filling": 1.0, "share_on_the_near_atoms": 0.38, "largest_shares": {"Si104": 0.14, "Si94": 0.14, "Si95": 0.1, "Si102": 0.07}}], "included_correction_for_periodic_images_eV": 0.05}, {"charge": "0", "net_spin_moment_mu_B": 0, "atoms": [{"atom": "S237", "bonds_angstrom": {"H238": 1.343, "Si112": 2.13}, "bond_angles_degrees": [95.8], "iao_charge": -0.22}, {"atom": "H238", "bonds_angstrom": {"S237": 1.343}, "iao_charge": 0.1}, {"atom": "Si112", "bonds_angstrom": {"S237": 2.13, "Si103": 2.328, "Si118": 2.375, "Si104": 2.378}, "bond_angles_degrees": [80.8, 84.6, 93.4, 116.0, 119.0, 123.9], "iao_charge": 0.06, "iao_charge_in_the_clean_stack": -0.01}], "new_bonds_angstrom": {"Si112–S237": 2.13, "S237–H238": 1.34}, "largest_move_of_a_host_atom_angstrom": {"within 5 Å": 0.55, "beyond": 0.09}, "included_correction_for_periodic_images_eV": 0.0, "near_atoms_angstrom": {"S237": [0.45, 0.62, -0.23], "H238": [-0.68, 0.88, 0.44], "Si112": [0.23, -1.5, -0.2], "Si118": [0.31, -1.25, 2.16], "Si103": [-1.73, -1.45, -1.45], "N134": [-0.49, 0.34, 2.67], "Si104": [2.25, -1.34, -1.45], "O213": [-2.83, -0.04, 1.29], "O222": [0.39, 2.81, 1.4], "Si93": [-1.68, 0.58, -2.74], "N139": [2.03, -1.25, 2.37], "Si109": [0.17, 3.39, -0.14], "Si100": [-1.79, 2.55, -1.41], "Si180": [0.38, 1.94, 2.79], "Si97": [2.13, 0.68, -2.75], "Si157": [-2.21, 0.16, 2.8], "Si117": [-3.4, -1.21, 0.24], "Si105": [2.08, 2.74, -1.49], "N129": [-0.32, -2.72, 2.92], "Si94": [2.22, -3.27, -2.78], "O224": [-0.15, -4.77, 1.0]}}], "hydrogen's_vibrations_in_r²SCAN": {"charge": "0", "stretches_with_only_that_bond's_atoms_moving_per_cm": [{"bond": "S237–H238", "length_angstrom": 1.344, "with_H": {"harmonic": 2616, "anharmonic_fundamental": 2507}, "with_D": {"harmonic": 1878, "anharmonic_fundamental": 1822}}]}, "higher_forms_with_the_passivant": {"charge 0": {"r²SCAN": [{"eV_higher": 0.14, "net_spin_moment_mu_B": 0, "new_bonds_angstrom": {"Si112–S237": 2.15, "S237–H238": 1.35}}, {"eV_higher": 2.17, "net_spin_moment_mu_B": 0, "new_bonds_angstrom": {"Si97–S237": 2.4, "Si102–Si104": 2.43, "Si112–S237": 2.21, "S237–H238": 1.37}, "broken_bonds_angstrom": {"Si97–Si104": 4.12}}]}}, "charges_tried_and_not_held_with_the_passivant": {"HSE06": {"+2": "the charge or a change of bonds went elsewhere in the stack"}, "r²SCAN": {"+2": "the charge or a change of bonds went elsewhere in the stack"}}, "run_times": ["r²SCAN relaxation in our DFT code, 7 runs (235 to 236 atoms): 60 to 210 s each on 16 vCPUs (AMD EPYC).", "search of the defect's forms with the learned potential PET-MAD, 3 runs (235 to 237 atoms): 224 to 318 s each on 16 vCPUs (AMD EPYC, Intel Xeon).", "r²SCAN single point with a search for lower states in our DFT code, 7 runs (235 to 236 atoms): 84 to 299 s each on 16 vCPUs (AMD EPYC).", "r²SCAN rough single points on the proposed forms in our DFT code, 5 runs (235 to 237 atoms): 33 to 110 s each on 16 vCPUs (AMD EPYC, AMD EPYC 9755, Intel Xeon, Intel Xeon 6975P-C).", "HSE06 relaxation in our DFT code (236 atoms): 245 s on 16 vCPUs (AMD EPYC).", "HSE06 single point with a search for lower states in our DFT code, 4 runs (235 to 236 atoms): 29 to 34 s each on one H200.", "HSE06 relaxation in our DFT code, 3 runs (235 atoms): 13 to 20 s each on one H200.", "HISS single point with a search for lower states in our DFT code, 3 runs (235 to 236 atoms): 48 to 75 s each on one H200.", "HISS single point with a search for lower states in our DFT code, 3 runs (235 to 237 atoms): 45 to 53 s each on one H100.", "TASK single point with a search for lower states in our DFT code, 4 runs (235 to 236 atoms): 90 to 273 s each on 16 vCPUs (AMD EPYC).", "r²SCAN relaxation in our DFT code, 10 runs (236 to 237 atoms): 10 to 24 s each on one H100.", "relaxations with a learned potential, and not DFT, 3 runs (237 atoms): 5 to 7 s each on one shared H100.", "r²SCAN single point with a search for lower states in our DFT code, 2 runs (237 atoms): 10 to 13 s each on one H100.", "HSE06 relaxation in our DFT code, 3 runs (237 atoms): 15 to 23 s each on one H100.", "HSE06 single point with a search for lower states in our DFT code, 2 runs (237 atoms): 33 to 34 s each on one H100.", "TASK single point with a search for lower states in our DFT code, 2 runs (237 atoms): 15 to 16 s each on one H100.", "r²SCAN displacements of hydrogen in our DFT code (237 atoms): 188 s on 16 vCPUs (AMD EPYC)."]}